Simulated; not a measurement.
{"material": "amorphous Si₀.₈Ga₀.₂O₁.₆₃N₀.₁₈ on GaSb", "family": "amorphous insulators on silicon, germanium and other cubic channels", "design": {"channel": "GaSb", "host": "Si", "guest": "Ga", "share": 0.2, "nitrogen": 0.1}, "what": "one periodic stack of amorphous Si₀.₈Ga₀.₂O₁.₆₃N₀.₁₈ and GaSb(001), with two interfaces", "formula": "Ga61N13O116Sb40Si52", "method": "A stack is periodic, with two abrupt interfaces on GaSb(001), and has no native oxide, interlayer, hydrogen or fixed charge. Both of the channel's faces end in Ga. The insulator has just enough extra anions to take the electrons of the faces' cut bonds. The insulator was melted and quenched between the faces by the learned potential PET-MAD, with every mass set to 25 u, under restraints that keep the channel whole, its back bonds free of anions, the anions apart and the film unpolarised. Then r²SCAN relaxed it for up to about eight steps at one k-point, with the channel's inner planes held, and lined up the two sides by the potentials at their atoms. The insulator's edges are medians over 6 cells of the glass alone, which PET-MAD quenched and r²SCAN relaxed. They are from PBE0 with 1/ε∞ of exact exchange, in one snapshot of PET-MAD's zero-point and 300 K vibrations. The channel's edges are HSE06's at r²SCAN's lattice, with the valence edge raised as spin–orbit coupling raises r²SCAN's. The code is our DFT code, but for the channel's lattice and spin–orbit shift and the glass's ε∞, which are VASP's.", "check_against_measurements": {"summary": "This method failed its check, against internal photoemission from one group on 12 channels and photoemission from seven groups on silicon. Between channels, a change in the insulator's conduction edge over the channel's valence edge was 0.68 eV off (root mean square), where 0.5 was allowed and predicting no change gives 0.70. A change of insulator was 0.69 eV off for electrons, against 0.64, and 0.87 for holes, against 0.92. Without silica, both were about twice as far off as predicting no change. Against internal photoemission, the conduction edges of insulators other than silica lay 0.5 eV too low on silicon, on average, and 0.5 eV too high on germanium. Barriers for holes were 0.7 eV too high on average, and Al₂O₃'s and HfO₂'s on silicon 0.9 to 2.3 eV too high. Nine of the alloy channels weren't compared, SiGe among them. The channel's gap, which the barrier for electrons subtracts, is unchecked, as are the density, the permittivity and the bonds.", "properties": {}}, "caveats": ["The potential feels no long-range field, and it sets where the ions near the interface end up, and so the interface's dipole. Melting eight pairs again in r²SCAN moved their mean barriers by up to 0.7 eV, and the standard errors leave that out.", "A stack has a gap if r²SCAN gives it over 0.3 eV at its one k-point. The others are averaged in, and the mean is unsound if they are the majority.", "By our own rule, a cell is partly crystallised if its cations' strongest Bragg peak is over half a perfect crystal's. Glassy ones have 0.15 to 0.4 of it, and some lie between.", "The hybrid's gaps of these glasses can miss those of real films by about 2 eV either way. Silica's is 9.9 eV against a measured 8.9 (Afanas'ev and Stesmans, 2000)."], "this_stack": {"electron_barrier_ev": 3.777, "hole_barrier_ev": 3.45, "r2scan_gap_at_one_k_point_ev": 0.11}, "mean_of_all_stacks": {"electron_barrier_ev": 3.12, "hole_barrier_ev": 4.104, "percent_with_a_gap": 50.0}, "partly_crystallised": false, "strongest_bragg_peak_of_the_cations": 0.175, "mean_atom_of_the_channel_faces": {"bonds_to_insulator_anions": 1.812, "bonds_to_insulator_cations": 0.25, "bonds_along_the_face": 0.0, "share_with_under_four_bonds": 0.125}, "largest_force_left_ev_angstrom": 0.136, "quench_ps": 13.8, "structure_from_learned_potential": {"lattice_angstrom": [[12.272, 0.0, 0.0], [0.0, 12.272, 0.0], [0.0, 0.0, 36.262]], "sites_fractional": [["Ga", 0.0409, 0.9989, 0.4289], ["Ga", 0.2232, 0.2005, 0.4227], ["Ga", 0.9295, 0.4417, 0.4208], ["Ga", 0.2715, 0.7696, 0.4255], ["Ga", 0.4925, 0.9805, 0.4165], ["Ga", 0.7395, 0.237, 0.41], ["Ga", 0.5463, 0.5561, 0.4287], ["Ga", 0.7461, 0.7511, 0.4326], ["Sb", 0.1183, 0.3686, 0.3894], ["Sb", 0.3788, 0.1248, 0.3787], ["Sb", 0.1368, 0.8736, 0.3797], ["Sb", 0.3836, 0.6271, 0.3852], ["Sb", 0.6205, 0.3895, 0.38], ["Sb", 0.8916, 0.1115, 0.3827], ["Sb", 0.6391, 0.8704, 0.3803], ["Sb", 0.8708, 0.6264, 0.3854], ["Ga", 0.0011, 0.2476, 0.3398], ["Ga", 0.2514, 0.0005, 0.3368], ["Ga", 0.0012, 0.7477, 0.3405], ["Ga", 0.2535, 0.5015, 0.3422], ["Ga", 0.504, 0.2585, 0.3382], ["Ga", 0.7556, 0.0016, 0.3387], ["Ga", 0.5018, 0.7503, 0.3395], ["Ga", 0.7517, 0.5038, 0.3384], ["Sb", 0.125, 0.125, 0.2961], ["Sb", 0.375, 0.375, 0.2961], ["Sb", 0.125, 0.625, 0.2961], ["Sb", 0.375, 0.875, 0.2961], ["Sb", 0.625, 0.125, 0.2961], ["Sb", 0.875, 0.375, 0.2961], ["Sb", 0.625, 0.625, 0.2961], ["Sb", 0.875, 0.875, 0.2961], ["Ga", 0.0, 0.0, 0.2538], ["Ga", 0.25, 0.25, 0.2538], ["Ga", 0.0, 0.5, 0.2538], ["Ga", 0.25, 0.75, 0.2538], ["Ga", 0.5, 0.0, 0.2538], ["Ga", 0.75, 0.25, 0.2538], ["Ga", 0.5, 0.5, 0.2538], ["Ga", 0.75, 0.75, 0.2538], ["Sb", 0.125, 0.375, 0.2115], ["Sb", 0.375, 0.125, 0.2115], ["Sb", 0.125, 0.875, 0.2115], ["Sb", 0.375, 0.625, 0.2115], ["Sb", 0.625, 0.375, 0.2115], ["Sb", 0.875, 0.125, 0.2115], ["Sb", 0.625, 0.875, 0.2115], ["Sb", 0.875, 0.625, 0.2115], ["Ga", 0.0, 0.25, 0.1692], ["Ga", 0.25, 0.0, 0.1692], ["Ga", 0.0, 0.75, 0.1692], ["Ga", 0.25, 0.5, 0.1692], ["Ga", 0.5, 0.25, 0.1692], ["Ga", 0.75, 0.0, 0.1692], ["Ga", 0.5, 0.75, 0.1692], ["Ga", 0.75, 0.5, 0.1692], ["Sb", 0.125, 0.125, 0.1269], ["Sb", 0.375, 0.375, 0.1269], ["Sb", 0.125, 0.625, 0.1269], ["Sb", 0.375, 0.875, 0.1269], ["Sb", 0.625, 0.125, 0.1269], ["Sb", 0.875, 0.375, 0.1269], ["Sb", 0.625, 0.625, 0.1269], ["Sb", 0.875, 0.875, 0.1269], ["Ga", 0.0031, 0.9984, 0.0836], ["Ga", 0.2496, 0.2535, 0.0856], ["Ga", 0.9979, 0.5025, 0.0829], ["Ga", 0.245, 0.7517, 0.0856], ["Ga", 0.5033, 0.9964, 0.0853], ["Ga", 0.7571, 0.2496, 0.0842], ["Ga", 0.5002, 0.4987, 0.0859], ["Ga", 0.7533, 0.7435, 0.0869], ["Sb", 0.1219, 0.3657, 0.042], ["Sb", 0.379, 0.1255, 0.0443], ["Sb", 0.1206, 0.8679, 0.0403], ["Sb", 0.3805, 0.6331, 0.0457], ["Sb", 0.6347, 0.3866, 0.0443], ["Sb", 0.8911, 0.1315, 0.0406], ["Sb", 0.6302, 0.865, 0.046], ["Sb", 0.869, 0.6322, 0.0401], ["Ga", 0.0575, 0.1983, 0.9955], ["Ga", 0.2542, 0.9898, 0.0009], ["Ga", 0.9541, 0.788, 0.9975], ["Ga", 0.2325, 0.5238, 0.0118], ["Ga", 0.5701, 0.2038, 0.0195], ["Ga", 0.7488, 0.0041, 0.0084], ["Ga", 0.4698, 0.7873, 0.005], ["Ga", 0.753, 0.5027, 0.9964], ["N", 0.3113, 0.1103, 0.6233], ["Ga", 0.391, 0.4331, 0.9129], ["O", 0.2619, 0.3582, 0.5239], ["O", 0.0281, 0.2791, 0.8266], ["Si", 0.1896, 0.1646, 0.6215], ["O", 0.4636, 0.3042, 0.4964], ["Si", 0.8488, 0.6732, 0.614], ["Si", 0.029, 0.0006, 0.797], ["O", 0.8914, 0.5542, 0.6267], ["O", 0.2157, 0.728, 0.4687], ["O", 0.4013, 0.7614, 0.7679], ["O", 0.5701, 0.6615, 0.705], ["Si", 0.0602, 0.3447, 0.5861], ["O", 0.0108, 0.9231, 0.9238], ["Si", 0.2145, 0.5369, 0.8856], ["O", 0.2536, 0.6005, 0.7045], ["O", 0.2136, 0.9915, 0.9154], ["O", 0.1351, 0.8397, 0.8708], ["Si", 0.1333, 0.888, 0.912], ["O", 0.7115, 0.9792, 0.8279], ["O", 0.3985, 0.8843, 0.5716], ["O", 0.6568, 0.1454, 0.913], ["Ga", 0.4746, 0.9147, 0.7745], ["O", 0.8774, 0.0229, 0.4855], ["Si", 0.4997, 0.7064, 0.7938], ["N", 0.3981, 0.9084, 0.9777], ["Si", 0.5153, 0.2683, 0.8518], ["Si", 0.4044, 0.1047, 0.8341], ["O", 0.2032, 0.551, 0.5094], ["O", 0.0731, 0.8807, 0.8041], ["O", 0.9649, 0.0609, 0.837], ["Si", 0.5438, 0.628, 0.6626], ["O", 0.1796, 0.6117, 0.9777], ["Ga", 0.1049, 0.5958, 0.6764], ["O", 0.2871, 0.9664, 0.4946], ["Ga", 0.6834, 0.3698, 0.554], ["Si", 0.2119, 0.0746, 0.4963], ["O", 0.1806, 0.799, 0.9411], ["Si", 0.8813, 0.9257, 0.9312], ["O", 0.027, 0.8536, 0.6573], ["O", 0.4954, 0.9526, 0.6313], ["Si", 0.6692, 0.4278, 0.678], ["O", 0.4082, 0.0055, 0.8077], ["O", 0.6339, 0.2968, 0.8358], ["O", 0.457, 0.6569, 0.8325], ["O", 0.8135, 0.8178, 0.4701], ["Ga", 0.6173, 0.7409, 0.5842], ["O", 0.9545, 0.3573, 0.6119], ["Si", 0.2199, 0.4686, 0.5438], ["O", 0.0804, 0.7109, 0.5281], ["Si", 0.9042, 0.3519, 0.9523], ["O", 0.295, 0.0148, 0.6941], ["O", 0.7038, 0.0631, 0.5223], ["O", 0.804, 0.204, 0.8647], ["Si", 0.0119, 0.7851, 0.557], ["O", 0.1915, 0.1982, 0.6707], ["Ga", 0.8293, 0.0489, 0.8136], ["Ga", 0.4528, 0.8495, 0.9302], ["Si", 0.6987, 0.8509, 0.8123], ["O", 0.061, 0.6753, 0.8266], ["N", 0.909, 0.0806, 0.5579], ["O", 0.9305, 0.8162, 0.8541], ["Si", 0.5453, 0.0785, 0.9081], ["Si", 0.6215, 0.0071, 0.7112], ["O", 0.8474, 0.7456, 0.6518], ["N", 0.0333, 0.4792, 0.7908], ["Si", 0.5055, 0.9491, 0.5865], ["Si", 0.1211, 0.5697, 0.8064], ["Si", 0.97, 0.3999, 0.819], ["Si", 0.5611, 0.5577, 0.7331], ["O", 0.4549, 0.118, 0.9372], ["O", 0.112, 0.1513, 0.8771], ["Ga", 0.4435, 0.551, 0.5617], ["O", 0.8132, 0.8293, 0.9113], ["O", 0.8422, 0.0464, 0.9179], ["O", 0.9399, 0.8595, 0.5291], ["O", 0.3122, 0.5058, 0.5729], ["N", 0.624, 0.0862, 0.9941], ["O", 0.9018, 0.4651, 0.9287], ["Si", 0.5123, 0.192, 0.5808], ["O", 0.2113, 0.6257, 0.7803], ["O", 0.7847, 0.839, 0.778], ["Ga", 0.183, 0.3537, 0.6656], ["Si", 0.8296, 0.7551, 0.8742], ["O", 0.7636, 0.4234, 0.5891], ["O", 0.1308, 0.6197, 0.9063], ["Si", 0.0528, 0.7971, 0.8387], ["O", 0.7301, 0.6619, 0.5961], ["N", 0.0307, 0.2943, 0.9556], ["O", 0.6442, 0.6531, 0.4438], ["N", 0.2384, 0.4256, 0.9124], ["Si", 0.0622, 0.1603, 0.8363], ["O", 0.401, 0.7836, 0.89], ["Si", 0.4419, 0.6665, 0.8761], ["O", 0.5646, 0.6048, 0.7746], ["O", 0.5202, 0.0048, 0.7394], ["N", 0.5717, 0.823, 0.7993], ["Si", 0.3583, 0.2702, 0.5213], ["O", 0.1235, 0.0726, 0.5281], ["Ga", 0.1538, 0.3151, 0.9283], ["O", 0.4198, 0.5864, 0.6585], ["Si", 0.2253, 0.1113, 0.8973], ["O", 0.2329, 0.8647, 0.6453], ["O", 0.4985, 0.4961, 0.4712], ["N", 0.5013, 0.0167, 0.4669], ["Si", 0.3538, 0.5206, 0.6912], ["Si", 0.7596, 0.2915, 0.4794], ["O", 0.4668, 0.4987, 0.9503], ["Si", 0.0346, 0.1209, 0.5599], ["O", 0.8399, 0.3532, 0.8133], ["Si", 0.5191, 0.8593, 0.6609], ["O", 0.9952, 0.7083, 0.9571], ["O", 0.6187, 0.2431, 0.5627], ["O", 0.7875, 0.3968, 0.6614], ["O", 0.5544, 0.9483, 0.9116], ["O", 0.8489, 0.3874, 0.9909], ["Ga", 0.2669, 0.7051, 0.7441], ["O", 0.8245, 0.2585, 0.9342], ["O", 0.1336, 0.6757, 0.6349], ["O", 0.8456, 0.6276, 0.8841], ["O", 0.6593, 0.4758, 0.7206], ["O", 0.1523, 0.0946, 0.4538], ["Si", 0.5367, 0.2079, 0.6686], ["O", 0.3477, 0.5763, 0.8878], ["O", 0.4481, 0.8264, 0.5045], ["O", 0.4108, 0.8344, 0.6843], ["Ga", 0.4851, 0.0379, 0.9789], ["O", 0.3067, 0.0983, 0.8628], ["O", 0.7375, 0.003, 0.7328], ["Si", 0.9098, 0.8937, 0.4871], ["Si", 0.405, 0.9243, 0.4792], ["O", 0.0957, 0.8399, 0.5869], ["Si", 0.7599, 0.3239, 0.847], ["O", 0.1069, 0.4535, 0.5667], ["N", 0.9145, 0.0117, 0.7716], ["O", 0.474, 0.3454, 0.8836], ["O", 0.5372, 0.4506, 0.5436], ["Si", 0.5465, 0.4096, 0.4996], ["N", 0.6797, 0.2016, 0.455], ["O", 0.589, 0.3244, 0.679], ["O", 0.8912, 0.8568, 0.7139], ["Si", 0.5533, 0.5979, 0.9433], ["O", 0.5077, 0.0665, 0.5684], ["O", 0.9631, 0.452, 0.8614], ["Si", 0.8328, 0.0974, 0.5214], ["O", 0.0932, 0.1016, 0.6006], ["O", 0.6701, 0.5695, 0.9609], ["O", 0.4012, 0.244, 0.5623], ["O", 0.4404, 0.506, 0.7257], ["N", 0.4943, 0.6868, 0.5613], ["O", 0.2884, 0.726, 0.5381], ["O", 0.122, 0.0959, 0.8015], ["Si", 0.1225, 0.8061, 0.63], ["O", 0.3163, 0.4049, 0.6765], ["O", 0.5256, 0.2056, 0.6246], ["O", 0.017, 0.8895, 0.4605], ["O", 0.161, 0.2998, 0.6139], ["Si", 0.9434, 0.7797, 0.6813], ["O", 0.4173, 0.189, 0.6869], ["O", 0.6168, 0.1145, 0.6855], ["Si", 0.8485, 0.4311, 0.6223], ["Si", 0.1194, 0.6799, 0.9461], ["O", 0.7592, 0.4236, 0.8765], ["O", 0.6163, 0.8842, 0.5773], ["O", 0.0028, 0.6772, 0.7003], ["O", 0.55, 0.6242, 0.8987], ["O", 0.9288, 0.7165, 0.5821], ["O", 0.3795, 0.8772, 0.4365], ["O", 0.7284, 0.7687, 0.8462], ["O", 0.0818, 0.4519, 0.6737], ["O", 0.8339, 0.3463, 0.4437], ["O", 0.8606, 0.9084, 0.9764], ["O", 0.6219, 0.5271, 0.6515], ["O", 0.6192, 0.8966, 0.6864], ["O", 0.8398, 0.2284, 0.5072], ["O", 0.4284, 0.2305, 0.8198], ["Si", 0.4055, 0.7808, 0.5444], ["Ga", 0.621, 0.0896, 0.4834], ["Si", 0.1957, 0.6834, 0.5096], ["O", 0.5132, 0.1277, 0.8654], ["O", 0.1903, 0.5213, 0.8431], ["Si", 0.7854, 0.1617, 0.908], ["Si", 0.2858, 0.8848, 0.6856], ["O", 0.5576, 0.7431, 0.6398], ["O", 0.0497, 0.2543, 0.5545], ["O", 0.5106, 0.7215, 0.9592], ["O", 0.2504, 0.2029, 0.9268], ["Si", 0.8672, 0.4979, 0.8871], ["N", 0.6837, 0.3849, 0.5018], ["Si", 0.3153, 0.1229, 0.6691], ["O", 0.2268, 0.8276, 0.7203], ["O", 0.1519, 0.0896, 0.9873], ["O", 0.2991, 0.1743, 0.497], ["Si", 0.8336, 0.9217, 0.7463]]}, "structure_after_r2scan": {"lattice_angstrom": [[12.272, 0.0, 0.0], [0.0, 12.272, 0.0], [0.0, 0.0, 36.262]], "sites_fractional": [["Ga", 0.0281, 0.0001, 0.4252], ["Ga", 0.2246, 0.2065, 0.4298], ["Ga", 0.9228, 0.4432, 0.4199], ["Ga", 0.2652, 0.7739, 0.4241], ["Ga", 0.4811, 0.9876, 0.4154], ["Ga", 0.7349, 0.2389, 0.4087], ["Ga", 0.5417, 0.5532, 0.4253], ["Ga", 0.7369, 0.7512, 0.4311], ["Sb", 0.1142, 0.3656, 0.3914], ["Sb", 0.369, 0.1323, 0.3794], ["Sb", 0.1322, 0.8752, 0.3783], ["Sb", 0.3792, 0.6309, 0.3846], ["Sb", 0.6183, 0.3903, 0.3782], ["Sb", 0.8853, 0.1137, 0.3817], ["Sb", 0.6294, 0.8739, 0.3811], ["Sb", 0.8687, 0.6289, 0.3849], ["Ga", 0.0014, 0.2476, 0.34], ["Ga", 0.2505, 0.0016, 0.3369], ["Ga", 0.0006, 0.746, 0.3399], ["Ga", 0.2513, 0.5008, 0.3428], ["Ga", 0.5011, 0.2571, 0.3379], ["Ga", 0.7517, 0.9986, 0.3386], ["Ga", 0.4998, 0.7503, 0.3391], ["Ga", 0.7526, 0.5047, 0.3379], ["Sb", 0.125, 0.125, 0.2961], ["Sb", 0.375, 0.375, 0.2961], ["Sb", 0.125, 0.625, 0.2961], ["Sb", 0.375, 0.875, 0.2961], ["Sb", 0.625, 0.125, 0.2961], ["Sb", 0.875, 0.375, 0.2961], ["Sb", 0.625, 0.625, 0.2961], ["Sb", 0.875, 0.875, 0.2961], ["Ga", 0.0, 0.0, 0.2538], ["Ga", 0.25, 0.25, 0.2538], ["Ga", 0.0, 0.5, 0.2538], ["Ga", 0.25, 0.75, 0.2538], ["Ga", 0.5, 0.0, 0.2538], ["Ga", 0.75, 0.25, 0.2538], ["Ga", 0.5, 0.5, 0.2538], ["Ga", 0.75, 0.75, 0.2538], ["Sb", 0.125, 0.375, 0.2115], ["Sb", 0.375, 0.125, 0.2115], ["Sb", 0.125, 0.875, 0.2115], ["Sb", 0.375, 0.625, 0.2115], ["Sb", 0.625, 0.375, 0.2115], ["Sb", 0.875, 0.125, 0.2115], ["Sb", 0.625, 0.875, 0.2115], ["Sb", 0.875, 0.625, 0.2115], ["Ga", 0.0, 0.25, 0.1692], ["Ga", 0.25, 0.0, 0.1692], ["Ga", 0.0, 0.75, 0.1692], ["Ga", 0.25, 0.5, 0.1692], ["Ga", 0.5, 0.25, 0.1692], ["Ga", 0.75, 0.0, 0.1692], ["Ga", 0.5, 0.75, 0.1692], ["Ga", 0.75, 0.5, 0.1692], ["Sb", 0.125, 0.125, 0.1269], ["Sb", 0.375, 0.375, 0.1269], ["Sb", 0.125, 0.625, 0.1269], ["Sb", 0.375, 0.875, 0.1269], ["Sb", 0.625, 0.125, 0.1269], ["Sb", 0.875, 0.375, 0.1269], ["Sb", 0.625, 0.625, 0.1269], ["Sb", 0.875, 0.875, 0.1269], ["Ga", 0.0031, 0.9979, 0.0825], ["Ga", 0.2497, 0.254, 0.0847], ["Ga", 0.997, 0.503, 0.0817], ["Ga", 0.243, 0.7517, 0.0843], ["Ga", 0.503, 0.9967, 0.0849], ["Ga", 0.7586, 0.2484, 0.0834], ["Ga", 0.4998, 0.4993, 0.0852], ["Ga", 0.7527, 0.7418, 0.0854], ["Sb", 0.1207, 0.3649, 0.0403], ["Sb", 0.3779, 0.1241, 0.043], ["Sb", 0.1157, 0.8654, 0.0376], ["Sb", 0.3786, 0.6332, 0.0434], ["Sb", 0.6341, 0.3842, 0.043], ["Sb", 0.8881, 0.1281, 0.0386], ["Sb", 0.627, 0.8644, 0.0443], ["Sb", 0.8626, 0.6263, 0.0367], ["Ga", 0.0511, 0.2013, 0.9933], ["Ga", 0.25, 0.9919, 0.9994], ["Ga", 0.9476, 0.7832, 0.9937], ["Ga", 0.2296, 0.5239, 0.0091], ["Ga", 0.5669, 0.2037, 0.0158], ["Ga", 0.7465, 0.0001, 0.005], ["Ga", 0.4672, 0.787, 0.0018], ["Ga", 0.7437, 0.4955, 0.9916], ["N", 0.2897, 0.1215, 0.6206], ["Ga", 0.3845, 0.4316, 0.9081], ["O", 0.2381, 0.367, 0.5183], ["O", 0.0148, 0.2745, 0.823], ["Si", 0.1694, 0.1773, 0.6194], ["O", 0.4413, 0.3138, 0.4912], ["Si", 0.8328, 0.6858, 0.6116], ["Si", 0.012, 0.0004, 0.7948], ["O", 0.8726, 0.5645, 0.6229], ["O", 0.1992, 0.7371, 0.4662], ["O", 0.3863, 0.7681, 0.7642], ["O", 0.5525, 0.6721, 0.7008], ["Si", 0.04, 0.3545, 0.5829], ["O", 0.9991, 0.9135, 0.9193], ["Si", 0.2058, 0.532, 0.8808], ["O", 0.2348, 0.6132, 0.6999], ["O", 0.1986, 0.9866, 0.9116], ["O", 0.122, 0.8352, 0.8653], ["Si", 0.1217, 0.8809, 0.9069], ["O", 0.7007, 0.9799, 0.8266], ["O", 0.3782, 0.89, 0.57], ["O", 0.6511, 0.1462, 0.9074], ["Ga", 0.4604, 0.9202, 0.7702], ["O", 0.8564, 0.0303, 0.4828], ["Si", 0.4848, 0.7136, 0.7902], ["N", 0.3955, 0.9087, 0.9747], ["Si", 0.5059, 0.2682, 0.8469], ["Si", 0.3923, 0.1053, 0.831], ["O", 0.1847, 0.5609, 0.5064], ["O", 0.0542, 0.8781, 0.7991], ["O", 0.9582, 0.0569, 0.8366], ["Si", 0.5252, 0.6399, 0.6585], ["O", 0.1744, 0.6082, 0.9743], ["Ga", 0.0869, 0.6096, 0.673], ["O", 0.2759, 0.9784, 0.4942], ["Ga", 0.6597, 0.3774, 0.5511], ["Si", 0.1926, 0.0794, 0.4935], ["O", 0.1712, 0.792, 0.9355], ["Si", 0.8696, 0.9176, 0.9261], ["O", 0.0105, 0.8679, 0.6538], ["O", 0.4792, 0.9649, 0.6283], ["Si", 0.6485, 0.4381, 0.6735], ["O", 0.392, 0.0089, 0.8035], ["O", 0.623, 0.293, 0.8285], ["O", 0.4429, 0.6616, 0.8288], ["O", 0.7972, 0.8224, 0.4689], ["Ga", 0.5996, 0.7514, 0.5812], ["O", 0.9326, 0.3675, 0.6077], ["Si", 0.1995, 0.4763, 0.5401], ["O", 0.0633, 0.7222, 0.5254], ["Si", 0.8977, 0.3464, 0.9456], ["O", 0.2762, 0.0261, 0.6914], ["O", 0.6874, 0.0733, 0.5216], ["O", 0.7906, 0.1911, 0.855], ["Si", 0.9968, 0.7973, 0.5548], ["O", 0.1709, 0.2106, 0.6682], ["Ga", 0.8156, 0.0609, 0.8152], ["Ga", 0.4444, 0.849, 0.9269], ["Si", 0.6845, 0.8559, 0.8088], ["O", 0.0476, 0.6704, 0.8211], ["N", 0.8938, 0.0857, 0.5553], ["O", 0.9169, 0.8089, 0.8496], ["Si", 0.5379, 0.0805, 0.904], ["Si", 0.6055, 0.0194, 0.7076], ["O", 0.8323, 0.7571, 0.6495], ["N", 0.03, 0.4719, 0.7845], ["Si", 0.4851, 0.9576, 0.5836], ["Si", 0.112, 0.5663, 0.8012], ["Si", 0.9619, 0.3962, 0.8127], ["Si", 0.5427, 0.5679, 0.7287], ["O", 0.453, 0.1227, 0.9345], ["O", 0.1077, 0.1556, 0.8738], ["Ga", 0.4236, 0.5587, 0.5598], ["O", 0.8011, 0.8198, 0.9072], ["O", 0.8312, 0.0363, 0.9102], ["O", 0.9252, 0.8718, 0.5269], ["O", 0.2928, 0.5086, 0.5693], ["N", 0.6214, 0.0837, 0.9913], ["O", 0.8947, 0.4593, 0.9219], ["Si", 0.4849, 0.1994, 0.5765], ["O", 0.2021, 0.6266, 0.776], ["O", 0.7657, 0.8474, 0.7732], ["Ga", 0.1617, 0.3662, 0.6631], ["Si", 0.8143, 0.7492, 0.869], ["O", 0.7405, 0.434, 0.5856], ["O", 0.1204, 0.6101, 0.9029], ["Si", 0.0384, 0.7923, 0.8333], ["O", 0.7149, 0.6765, 0.593], ["N", 0.0254, 0.2956, 0.9528], ["O", 0.6507, 0.638, 0.44], ["N", 0.2325, 0.4176, 0.9059], ["Si", 0.0538, 0.1577, 0.8335], ["O", 0.3893, 0.7829, 0.8875], ["Si", 0.4305, 0.6671, 0.8725], ["O", 0.5479, 0.6118, 0.7705], ["O", 0.5047, 0.0139, 0.7359], ["N", 0.5562, 0.8297, 0.7962], ["Si", 0.3355, 0.2805, 0.5154], ["O", 0.1096, 0.0834, 0.5265], ["Ga", 0.1487, 0.3111, 0.925], ["O", 0.4008, 0.6002, 0.6538], ["Si", 0.2159, 0.1076, 0.895], ["O", 0.2175, 0.8751, 0.6428], ["O", 0.481, 0.5047, 0.4674], ["N", 0.4881, 0.025, 0.4657], ["Si", 0.3346, 0.5335, 0.6862], ["Si", 0.7428, 0.2989, 0.4774], ["O", 0.456, 0.4989, 0.9462], ["Si", 0.0175, 0.1303, 0.558], ["O", 0.8308, 0.3504, 0.8062], ["Si", 0.5034, 0.8716, 0.6579], ["O", 0.9878, 0.7012, 0.954], ["O", 0.5891, 0.2527, 0.5577], ["O", 0.7675, 0.4076, 0.6574], ["O", 0.5443, 0.9502, 0.9082], ["O", 0.831, 0.3764, 0.9826], ["Ga", 0.2517, 0.7133, 0.7406], ["O", 0.8304, 0.2501, 0.9236], ["O", 0.1144, 0.6884, 0.6311], ["O", 0.8276, 0.6206, 0.8782], ["O", 0.6395, 0.4851, 0.7161], ["O", 0.1357, 0.0922, 0.451], ["Si", 0.515, 0.2182, 0.6642], ["O", 0.3378, 0.5744, 0.8835], ["O", 0.4321, 0.8332, 0.503], ["O", 0.3956, 0.8473, 0.6816], ["Ga", 0.4845, 0.0359, 0.9747], ["O", 0.3008, 0.0934, 0.8617], ["O", 0.721, 0.018, 0.7294], ["Si", 0.892, 0.9021, 0.485], ["Si", 0.3924, 0.9332, 0.4782], ["O", 0.0817, 0.8536, 0.5838], ["Si", 0.7495, 0.3187, 0.8391], ["O", 0.0858, 0.462, 0.5624], ["N", 0.895, 0.021, 0.7716], ["O", 0.473, 0.3475, 0.8792], ["O", 0.514, 0.4577, 0.54], ["Si", 0.5268, 0.4175, 0.4962], ["N", 0.6663, 0.2075, 0.4525], ["O", 0.5688, 0.3345, 0.6742], ["O", 0.8763, 0.874, 0.7109], ["Si", 0.5439, 0.5969, 0.9394], ["O", 0.483, 0.0737, 0.5644], ["O", 0.9516, 0.453, 0.8541], ["Si", 0.8163, 0.1052, 0.5193], ["O", 0.0723, 0.1139, 0.599], ["O", 0.6605, 0.5654, 0.9568], ["O", 0.3722, 0.245, 0.556], ["O", 0.421, 0.5191, 0.7207], ["N", 0.4767, 0.693, 0.5594], ["O", 0.2715, 0.7327, 0.5359], ["O", 0.11, 0.0916, 0.7987], ["Si", 0.1065, 0.8192, 0.6271], ["O", 0.2963, 0.4186, 0.6709], ["O", 0.4993, 0.2178, 0.6202], ["O", 0.9977, 0.8957, 0.4577], ["O", 0.1405, 0.312, 0.611], ["Si", 0.9276, 0.7953, 0.6787], ["O", 0.3968, 0.2013, 0.6835], ["O", 0.5957, 0.1249, 0.6809], ["Si", 0.8275, 0.4424, 0.6184], ["Si", 0.1118, 0.6734, 0.9422], ["O", 0.7507, 0.4124, 0.8705], ["O", 0.5951, 0.894, 0.5727], ["O", 0.9888, 0.6936, 0.6977], ["O", 0.5391, 0.624, 0.8948], ["O", 0.9144, 0.7289, 0.58], ["O", 0.3671, 0.8858, 0.4355], ["O", 0.7141, 0.7669, 0.8411], ["O", 0.0613, 0.4659, 0.6698], ["O", 0.8225, 0.3521, 0.4421], ["O", 0.8511, 0.9055, 0.9717], ["O", 0.6014, 0.5377, 0.647], ["O", 0.6048, 0.9083, 0.6829], ["O", 0.8226, 0.2367, 0.5056], ["O", 0.4129, 0.2315, 0.8172], ["Si", 0.3884, 0.7872, 0.5428], ["Ga", 0.6068, 0.0988, 0.4822], ["Si", 0.1786, 0.6931, 0.5072], ["O", 0.5045, 0.1279, 0.8612], ["O", 0.1807, 0.5199, 0.8383], ["Si", 0.7793, 0.1533, 0.9004], ["Si", 0.2701, 0.8959, 0.6831], ["O", 0.5401, 0.7558, 0.6362], ["O", 0.031, 0.2631, 0.5516], ["O", 0.5048, 0.7207, 0.9558], ["O", 0.2413, 0.1951, 0.926], ["Si", 0.8557, 0.4921, 0.8808], ["N", 0.6633, 0.3912, 0.4987], ["Si", 0.2948, 0.134, 0.6662], ["O", 0.2121, 0.8376, 0.7178], ["O", 0.1445, 0.0899, 0.9876], ["O", 0.2723, 0.1895, 0.4872], ["Si", 0.8159, 0.9359, 0.7437]]}, "definitions": "The barrier for holes is the channel's valence edge less the insulator's, and that for electrons is the insulator's conduction edge less the channel's. By our own rule, the glass's valence edge passes over one filled level for every 20 anions, which in oxides usually puts it 0.2 to 0.7 eV under the highest, and with nitrogen can put it further. Its conduction edge passes over up to as many empty levels that are spread over fewer than ten atoms.", "run_times": ["r²SCAN and HSE06 on the channel's crystal in our DFT code (8 atoms): 64 s on 16 vCPUs (AMD EPYC).", "melt, quench and vibrations of the glass with PET-MAD, 6 runs (118 atoms): 3,017 to 3,439 s each on 4 vCPUs (AMD EPYC).", "r²SCAN relaxation of the glass in our DFT code, 6 runs (118 atoms): 112 to 218 s each on 16 vCPUs (AMD EPYC).", "levels of the glass in our DFT code, once with HSE06 and twice with dielectric-dependent PBE0, 6 runs (118 atoms): 243 to 452 s each on 16 vCPUs (AMD EPYC, Intel Xeon).", "melt and quench of the insulator on the channel with PET-MAD, 10 runs (282 atoms): 706 to 1,821 s each on 16 vCPUs (AMD EPYC, Intel Xeon).", "r²SCAN relaxation of the stack in our DFT code, 10 runs (282 atoms): 394 to 677 s each on 16 vCPUs (AMD EPYC, Intel Xeon)."]}